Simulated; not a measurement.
{"reaction": "Fe(C6H6)(C4H6) → Fe(C6H6) + butadiene", "what": "Loss of C4H6 from (benzene)(butadiene)iron as a neutral molecule, in the gas", "ligands": {"C6H6": "benzene", "C4H6": "butadiene"}, "about": "Each species is calculated as one uncharged molecule in vacuum, in its lowest form found, whatever its form in a real solid, liquid or vapour. Molecules are chosen to fill series, and some have never been made.", "series": ["Loss of L from Fe(C6H6)L as a neutral molecule, in the gas"], "method": {"program": "The DFT code, in Gaussian basis sets, with all electrons and scalar relativity (X2C).", "structures": "Shapes, conformers and spins were searched with the learned potential OrbMol-v2. The lowest few of each spin were then relaxed in PBE0-D3(BJ), which also gave the harmonic vibrations. That used x2c-TZVPPall on C and H, and the energies' basis on other atoms.", "energies": "Single points on those structures, each with a search for lower electronic states, in x2c-TZVPPall (quadruple zeta from K on) with added diffuse functions, and with no counterpoise correction. Open shells are unrestricted, and so is a singlet where that lowers it. Each species has the spin that is lowest in ωB97M-V, which is the main method. ωB97M(2) is a double hybrid. Its second-order term can fail badly for a partly filled d shell, above all in the first row.", "CCSD(T)": "On restricted Hartree–Fock orbitals, in x2c-TZVPPall, plus MP2's change on going to x2c-QZVPPall with added diffuse functions. Hf to Hg instead have cc-pwCVTZ-PP and cc-pwCVQZ-PP, with core potentials. The valence is correlated, with any shells just under it, and the rest is frozen. It isn't extrapolated to a complete basis. Where CCSD(T)'s reference wasn't Hartree–Fock's lowest determinant, both runs of MP2 kept that reference, by maximum overlap. ", "thermal_terms": "An ideal gas at 1 bar, of rigid rotors with PBE0-D3(BJ)'s unscaled harmonic vibrations. The entropy of modes under about 100 cm⁻¹ is damped by Grimme's formula. Only one conformer counts, so entropies and free energies of floppy molecules are rough. All the methods share these terms, and the spin–orbit shift.", "charges_and_bond_orders": "Intrinsic charges and spin populations come from the DFT code's own form of intrinsic atomic orbitals, and bond orders are Wiberg–Mayer indices in similar orbitals.", "spin_orbit_coupling": "Only degenerate radicals' first-order lowering is counted, from their PBE0 orbitals, or for a free atom from the DFT code's built-in PBE atom."}, "check_against_measurements": "This reaction counts as unchecked, as the check had too few cases like it. On 25 measured binding enthalpies of neutral ligands (mostly CO on transition metals, and amines and ethers on group 13), ωB97M-V is off by a mean of 13 kJ/mol (12%), and misses the marks that were set beforehand.", "check_of_the_search": "Of 139 random reactions that were searched again, with 2.5 times the effort and other random starts, 0 of 263 species and 2 of 32 saddles came out over 4 kJ/mol lower. The largest fall in a barrier was 41 kJ/mol (13%). The reaction enthalpies moved by a mean of 0.1 kJ/mol (0.04%). That leaves out 1 whose repeat hadn't ended.", "doubts": ["Some of these results are doubtful; see the notes after them."], "products_less_reactants": {"enthalpy_at_298_K_kJ_per_mol": {"ωB97M-V": 208.6, "PBE0-D3(BJ)": 208.2, "r²SCAN-D4": 265.8, "ωB97M(2)": 407.0, "CCSD(T)": 288.2}, "agreement": "The 5 values agree on its sign. They span 199 kJ/mol, or 95% of ωB97M-V's.", "its_parts_kJ_per_mol": {"ωB97M-V electronic energy": 220.0, "spin–orbit shift": 0.0, "PBE0-D3(BJ) zero-point energy": -16.0, "heating to 298 K": 4.6}, "PBE0-D3(BJ)_entropy_at_298_K_J_per_mol_K": 198, "ωB97M-V_Gibbs_energy_at_1_bar_kJ_per_mol": {"298 K": 150, "500 K": 109, "700 K": 68}, "D3(BJ)_dispersion's_part_of_PBE0's_value_kJ_per_mol": 22.3}, "the_broken_bond_in_PBE0-D3(BJ)": {"ligand": "C4H6", "binds": "by 4 of its 4 possible donor atoms", "distances_Å": {"Fe–C": [1.989, 1.99, 2.042, 2.044]}, "sum_of_those_bonds'_orders": 1.97, "ligand's_intrinsic_charge_e": -0.53, "ligand's_Bader_charge_e": -0.53, "electronic_energy_to_part_the_unrelaxed_fragments_kJ_per_mol": 408, "their_relaxation_afterwards_kJ_per_mol": {"the rest": -6, "the ligand": -181}}, "ceilings_on_the_rate": {"method": "A rough ceiling, as no path was searched: the equilibrium constant, times the rate at which the two products would rejoin if every collision of hard spheres 5 Å across did so, and at most kT/h. A barrier to rejoining, a change of spin or the need to line up makes the real rate lower, perhaps by powers of ten. It's the forward rate alone, in the high-pressure limit, so a small molecule at a reactor's pressure can be far slower, and a surface far faster. The rates aren't checked against measurements, and an error of 10 kJ/mol changes one 8-fold at 300 °C. The methods share their entropies, whose error can be tenfold too, and isn't in the spread.", "200 °C": {"log10_of_the_rate_per_s": {"ωB97M-V": -2.8, "PBE0-D3(BJ)": -2.8, "r²SCAN-D4": -9.1, "ωB97M(2)": -24.7, "CCSD(T)": -11.6}, "spread_across_methods_in_powers_of_ten": 21.9, "in_ωB97M-V": {"set_by": "the products' parting", "ΔH_kJ_per_mol": 208, "log10_of_the_prefactor_of_exp(−ΔH/RT)_per_s": 20.1}}, "300 °C": {"log10_of_the_rate_per_s": {"ωB97M-V": 1.2, "PBE0-D3(BJ)": 1.2, "r²SCAN-D4": -4.0, "ωB97M(2)": -16.9, "CCSD(T)": -6.1}, "spread_across_methods_in_powers_of_ten": 18.1, "in_ωB97M-V": {"set_by": "the products' parting", "ΔH_kJ_per_mol": 207, "log10_of_the_prefactor_of_exp(−ΔH/RT)_per_s": 20.1}}, "400 °C": {"log10_of_the_rate_per_s": {"ωB97M-V": 4.0, "PBE0-D3(BJ)": 4.0, "r²SCAN-D4": -0.5, "ωB97M(2)": -11.4, "CCSD(T)": -2.2}, "spread_across_methods_in_powers_of_ten": 15.4, "in_ωB97M-V": {"set_by": "the products' parting", "ΔH_kJ_per_mol": 206, "log10_of_the_prefactor_of_exp(−ΔH/RT)_per_s": 20.0}}}, "species": [{"species": "Fe(C6H6)(C4H6)", "name": "(benzene)(butadiene)iron", "formula": "C10H12Fe", "spin": "singlet", "spins_tried": ["singlet", "triplet"], "starts_relaxed": {"by the learned potential": 38, "by DFT, until clearly higher": 3}, "in_PBE0-D3(BJ)": {"bonds_to_the_centre": [{"ligand": "C6H6", "count": 1, "binds": "by 6 of its 6 possible donor atoms", "distances_Å": {"Fe–C": [2.055, 2.055, 2.057, 2.06, 2.074, 2.081]}, "sum_of_those_bonds'_orders": 1.82, "ligand's_intrinsic_charge_e": -0.22}, {"ligand": "C4H6", "count": 1, "binds": "by 4 of its 4 possible donor atoms", "distances_Å": {"Fe–C": [1.989, 1.99, 2.042, 2.044]}, "sum_of_those_bonds'_orders": 1.97, "ligand's_intrinsic_charge_e": -0.53}], "angles_degrees": {"C4H6–Fe–C6H6": [174]}, "centre's_charge_e": {"intrinsic": 0.75, "Bader": 0.76}, "dipole_moment_D": 2.05, "highest_filled_level_eV": -5.34, "orbital_gap_eV": 5.1, "zero_point_energy_kJ_per_mol": 503.9, "entropy_at_298_K_J_per_mol_K": 390, "strongest_harmonic_infrared_bands_[cm⁻¹,km/mol]": [[482, 33], [544, 37], [823, 26], [3122, 58], [3199, 42]], "atoms_Å": "Fe 0.000 0.000 0.000; C 0.717 -1.877 -0.434; C 1.751 -1.072 0.093; C 1.580 -0.375 1.301; C 0.347 -0.449 1.980; C -0.675 -1.280 1.485; C -0.493 -1.978 0.276; H 0.834 -2.358 -1.394; H 2.650 -0.917 -0.485; H 2.351 0.300 1.646; H 0.177 0.151 2.865; H -1.644 -1.289 1.967; H -1.322 -2.521 -0.155; C 0.725 1.319 -1.382; C 0.034 1.963 -0.325; C -1.286 1.515 -0.081; C -1.757 0.477 -0.923; H 0.247 1.166 -2.343; H 1.796 1.486 -1.448; H 0.521 2.640 0.368; H -1.822 1.845 0.802; H -1.623 0.533 -1.998; H -2.670 -0.028 -0.622"}}, {"species": "Fe(C6H6)", "name": "(benzene)iron", "formula": "C6H6Fe", "spin": "triplet", "⟨S²⟩_in_ωB97M-V": 2.182, "spins_tried": ["singlet", "triplet", "quintet"], "electronic_energies_of_other_low_spins_over_this_one_kJ_per_mol": {"quintet": {"ωB97M-V": 27.8, "PBE0-D3(BJ)": 15.6, "r²SCAN-D4": 34.0, "ωB97M(2)": 101.6}, "broken-symmetry singlet (a mixture of spins, with ⟨S²⟩ = 1.00 in ωB97M-V)": {"ωB97M-V": 67.1, "PBE0-D3(BJ)": 67.2, "r²SCAN-D4": 59.8, "ωB97M(2)": 32.6}}, "starts_relaxed": {"by the learned potential": 90, "by DFT, until clearly higher": 3}, "in_PBE0-D3(BJ)": {"bonds_to_the_centre": [{"ligand": "C6H6", "count": 1, "binds": "by 6 of its 6 possible donor atoms", "distances_Å": {"Fe–C": [2.054, 2.054, 2.054, 2.054, 2.054, 2.054]}, "sum_of_those_bonds'_orders": 2.04, "ligand's_intrinsic_charge_e": -0.73}], "centre's_charge_e": {"intrinsic": 0.73, "Bader": 0.65}, "centre's_intrinsic_spin_population": 2.4, "dipole_moment_D": 2.03, "highest_filled_level_eV": -4.51, "orbital_gap_eV": 2.91, "zero_point_energy_kJ_per_mol": 263.9, "entropy_at_298_K_J_per_mol_K": 311, "strongest_harmonic_infrared_bands_[cm⁻¹,km/mol]": [[336, 6], [785, 132], [830, 14], [1007, 41], [3206, 60]], "atoms_Å": "Fe 0.000 0.000 0.000; C 0.401 -1.148 -1.655; C -0.405 -0.033 -2.013; C -1.588 0.254 -1.278; C -1.964 -0.573 -0.184; C -1.157 -1.688 0.174; C 0.025 -1.976 -0.561; H 1.315 -1.352 -2.198; H -0.105 0.612 -2.829; H -2.188 1.118 -1.534; H -2.850 -0.339 0.392; H -1.429 -2.302 1.024; H 0.653 -2.808 -0.271"}}, {"species": "butadiene", "name": "1,3-butadiene", "formula": "C4H6", "smiles": "C=CC=C", "spin": "singlet"}], "notes_on_the_results": {"doubts": ["ωB97M-V's reaction energy is 80 kJ/mol below CCSD(T)'s 300 (both electronic), so the main value is unsure.", "The reaction energy by ωB97M(2) lies 141 kJ/mol outside the range of ωB97M-V, PBE0-D3(BJ) and r²SCAN-D4. Either side may be wrong, as where one determinant describes a species badly.", "In ωB97M-V, Fe(C6H6) is a mixture of spins (⟨S²⟩ is 2.18, against 2.00 for a pure triplet), and its energy isn't corrected for that.", "CCSD(T) is unsure for Fe(C6H6)(C4H6), whose T1 diagnostic is 0.060.", "The DFT code warned of Fe(C6H6)(C4H6) in CCSD(T) (failed full ci check), so that method's value is less sure.", "The DFT code warned of Fe(C6H6) in CCSD(T) (reference not lowest), so that method's value is less sure."]}, "run_times": ["search over shapes, conformers and spins, with the learned potential OrbMol-v2, 3 runs (10 to 23 atoms): 28 to 195 s each on 4 vCPUs (AMD EPYC, Intel Xeon).", "PBE0-D3(BJ) relaxations and vibrations, in the DFT code, 2 runs (13 to 23 atoms): 1,047 to 1,832 s each on 8 vCPUs (AMD EPYC).", "single points in four functionals, with PBE0's charges and bond orders, in the DFT code, 4 runs (13 to 23 atoms): 364 to 1,150 s each on 8 vCPUs (AMD EPYC).", "PBE0-D3(BJ) relaxations and vibrations, in the DFT code (10 atoms): 17 s on 4 vCPUs (AMD EPYC).", "single points in four functionals, with PBE0's charges and bond orders, in the DFT code (10 atoms): 33 s on 4 vCPUs (AMD EPYC).", "CCSD(T) in a triple-zeta basis, and MP2 in a quadruple-zeta one, in the DFT code (23 atoms): 41 s on one H200.", "CCSD(T) in a triple-zeta basis, and MP2 in a quadruple-zeta one, in the DFT code, 2 runs (13 atoms): 1,652 to 1,893 s each on 16 vCPUs (AMD EPYC).", "CCSD(T) in a triple-zeta basis, and MP2 in a quadruple-zeta one, in the DFT code (10 atoms): 13 s on 8 vCPUs (AMD EPYC).", "PBE0-D3(BJ) single points of the two unrelaxed fragments, in the DFT code (13 atoms): 24 s on 8 vCPUs (AMD EPYC)."]}